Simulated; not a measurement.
{"property": "capture of carriers at a defect's level", "host": "monoclinic HfO₂", "formula": "HfO2", "space_group": "P2_1/c", "defect": "In on a site of Hf next to Si on a site of Hf", "symbol": "In_Hf–Si_Hf", "level": "(+1/0)", "series": ["Capture at the levels of In_Hf–Si_Hf in monoclinic HfO₂", "Capture at the (+1/0) level of In_Hf in monoclinic HfO₂, alone and with a neighbouring defect", "Capture at the (+1/0) level of Si_Hf in monoclinic HfO₂, alone and with a neighbouring defect"], "method": "Every value is calculated by DFT, and not measured, in our plane-wave PAW DFT code. Each is under its method's name: the screened hybrid HSE06; DD-r²SCAN, which is r²SCAN with a share of 1/ε∞ = 0.22 of unscreened exact exchange; the middle-range hybrid HISS; or plain r²SCAN, whose gap is too narrow. The cell has 144 sites, on r²SCAN's lattice, with one mean-value k-point and smooth cutoffs centred on 510 eV (HSE06 and HISS) and 540 eV (DD-r²SCAN and r²SCAN). Each charge's start came from a search of many sites, shapes and spins in r²SCAN and HSE06, on an earlier build. HSE06 relaxed those starts. To find two states that a downhill path joins, one charge's structure is then given the other charge and relaxed. Each method relaxed both states at those spins, and followed each along the line through the minima, with closed shells kept unpolarised. Lower electronic states were searched for at both minima's structures, and not at the other points. The points take a looser SCF tolerance than the default, which moved a test's energy by under 0.2 meV. Where the carrier leaves its orbital on the defect, the difference of the two curves is extended as a straight line. Levels have Kumagai and Oba's correction (Phys. Rev. B 89, 195205), and count from that method's own band edges. The ions beyond the cell are added, as a second vibration that a point charge displaces, to the relaxation energies, Huang–Rhys factors, light, barriers and cross-sections. Cross-sections follow Alkauskas, Yan and Van de Walle (Phys. Rev. B 90, 075202), on each method's anharmonic curves. All take HSE06's electron–phonon coupling with the bands within 26 meV of the edge, uncorrected for the cell's charge, and a point charge's Sommerfeld factor at HSE06's harmonic mean mass. That analysis is by our own code. There is no spin–orbit coupling, dispersion term, vibrational entropy or narrowing of the gap by vibrations.", "lab_check": {"result": "This kind missed most of the marks that were set before it was compared with measurements. Only its levels passed. The figures are HSE06's, mostly for Si, Ge and GaN, and no gate oxide or silicon nitride was checked.", "levels": "Passed in HSE06 and DD-r²SCAN, and missed in the other two. 55 of 57 were found, and missed by 0.13 eV on average (10% of the gap), and by up to 0.67. DD-r²SCAN's missed by 0.13, HISS's by 0.18 and r²SCAN's by 0.28. Differences within a host missed by 0.14 eV, which is 90% of their mean size, though those over 0.2 eV had the right sign in 93% of pairs. The only three in oxides (Ga₂O₃ and ZnO) were all about 0.4 eV too shallow (34 to 71% of their depth). HSE06's gaps of GaN and AlN are 8% too narrow, and the other hybrids' 5 to 16% too wide. Oxides' gaps may be further off.", "relaxation_energies": "Missed. 20 were too large by 0.17 eV on average (53% of the measured mean), as an offset and not a factor, and the other hybrids' were larger still. In GaN about 0.07 eV of that comes from how the measured ones are defined. Changes within a host were good to 28%, and those over 0.1 eV had the right sign in 96% of pairs. Ten phonon energies were 37% too low, largely as they leave out the ions beyond the cell.", "light": "Missed. All 16 energies were too low, by 0.45 eV on average (17%; DD-r²SCAN's missed by 12% and HISS's by 11%) and by up to 1.3 in ZnO, though changes over 0.2 eV within a host all had the right sign. Ten widths in GaN were within 11% on average, but their order was unreliable.", "cross_sections": "Missed badly. 30 of 44 got a value. The 16 that release under three times their relaxation energy were off by a median factor of 10, and by up to 10⁵. The other 14 were off by a median factor of about 6,000, and by up to 10¹⁰ or more, nearly all too low, as were all 7 at attractive centres.", "barriers": "Missed. The cross-sections' own had a value for only 11, which missed by 0.02 eV on average, or as much as their size. Of the 16 classical barriers on the curves, 8 were under 0.1 eV, and the rest were 0.12 to 2.3 eV. So a high barrier or a small cross-section here doesn't show that the real capture is slow."}, "known_error": "A random sample, of 69 levels of 25 defects, was repeated in HSE06 in a cell about twice as large, at one k-point. In gaps over 2 eV the levels moved by 0.3% of the gap on average, the relaxation energies by 1.5% of their mean and the barriers by 5% of theirs. In narrower gaps those were 1.3%, 7% and 27%, the last mostly in a few cases. Cross-sections typically moved under twofold, but at worst by over 10⁵ (in Ge). By the later, fuller set of those repeats, about one in nine distances between the minima, and one in seven Huang–Rhys factors, moved by 10% or more. Searching 26 crossings in all coordinates changed their barriers by about 20% of their mean, and lowered 5 by over 0.1 eV. In a small cell, VASP's HSE06 repeated 172 sums of the two relaxation energies to 0.3% of their mean in the wider gaps, and to 0.5% in the narrower. In one more it ended in another electronic state, and was 55% higher. A barrier that rests on an extended curve is rough. Searching 61 defects again, with three times the random moves, found a lower state at 7 of their 183 stable charges (4%).", "definitions": "Q is the mass-weighted distance along the straight line from the higher charge's minimum (x = 0) to the lower's (x = 1). A charge's relaxation energy is its energy at the other's structure above its own minimum. Its phonon energy is from the cell's curvature along Q about that minimum, and its Huang–Rhys factor counts the phonons in its relaxation. A barrier on the curves is the least classical energy at which the two states meet, with the carrier at its band's edge. Tunnelling or a crossing off the line can make a real activation energy far lower, and a repulsive centre's field adds to it. Marcus's is (released − λ)²/4λ, for the mean relaxation energy λ, where the two are within twofold. A capture is inverted if it releases more than the final charge's relaxation energy. Light's energies are vertical ones, between the level and that band's edge. They're given where they lie in the gap and both charges keep the carrier on the defect, and don't show that it glows. A width is at half height, for a Gaussian. It takes one vibration along the line for all those in the cell, and so is narrower than they would give wherever soft and stiff ones both take part. A cross-section is for direct capture by many phonons alone, into one final structure, and is the coefficient over √(3kT/m), with the density-of-states mass. It leaves out capture through excited or hydrogen-like states, other vibrations, Auger capture and light, so a real one can be far larger. The carrier is taken to be in its band, though many oxides trap holes by themselves. A host's atom between the sites, with an empty site beside it, has sometimes just swung aside by about 1 Å, with its bonds whole. A small v is a vacancy.", "notes_with_values_in_HSE06_unless_they_name_another_method": ["In this host HSE06 traps a hole with no defect, about 0.11 eV from its band's edge. So a defect binds one only by as much as its level is deeper than that.", "Some of these results are doubtful; see the notes after them."], "band_gap_eV": {"HSE06": 5.72, "DD-r²SCAN": 6.58, "HISS": 6.58, "r²SCAN": 4.59}, "level_above_valence_band_eV": {"HSE06": 0.45, "DD-r²SCAN": 0.92, "HISS": 0.94}, "distance_between_the_minima_u½Å": {"HSE06": 3.17, "DD-r²SCAN": 3.3, "HISS": 3.4}, "longest_move_of_an_atom_Å": {"HSE06": 0.26, "DD-r²SCAN": 0.24, "HISS": 0.22}, "part_of_each_relaxation_energy_from_ions_beyond_the_cell_eV": 0.28, "states": [{"charge": 1, "net_spin_μB": 2, "structure_in_HSE06": "One In lies on a 7-fold site of Hf, with 6 O at 2.09 to 2.29 Å. One Si lies 0.47 Å from a 7-fold site of Hf, with 5 O at 1.66 to 1.84 Å. Those two atoms are 4.13 Å apart.", "relaxation_is_a_rough_one_from_an_extended_curve_in": "HSE06, DD-r²SCAN and HISS", "relaxation_energy_eV": {"HSE06": 1.16, "DD-r²SCAN": 1.19, "HISS": 1.38}, "phonon_energy_meV": {"HSE06": 28, "DD-r²SCAN": 28, "HISS": 29}, "Huang_Rhys_factor": {"HSE06": 35.0, "DD-r²SCAN": 36.0, "HISS": 42.0}}, {"charge": 0, "net_spin_μB": 1, "structure_in_HSE06": "One In lies on a 7-fold site of Hf, with 6 O at 2.09 to 2.32 Å. One Si lies 0.47 Å from a 7-fold site of Hf, with 5 O at 1.66 to 1.84 Å. Those two atoms are 4.13 Å apart.", "relaxation_energy_eV": {"HSE06": 1.4, "DD-r²SCAN": 1.44, "HISS": 1.51}, "phonon_energy_meV": {"HSE06": 30, "DD-r²SCAN": 30, "HISS": 30}, "Huang_Rhys_factor": {"HSE06": 40.0, "DD-r²SCAN": 42.0, "HISS": 44.0}}], "electron_capture": {"reaction": "In_Hf–Si_Hf(+1) + e⁻ → In_Hf–Si_Hf(0)", "centre": "attractive", "energy_released_eV": {"HSE06": 5.27, "DD-r²SCAN": 5.66, "HISS": 5.64}, "barrier_rests_on_an_extended_curve_in": "HSE06, DD-r²SCAN and HISS", "barrier_on_the_curves_eV": {"DD-r²SCAN": "over 2.5", "HISS": "over 2.5"}, "Marcus's_barrier_eV": {"HSE06": "over 2.5", "DD-r²SCAN": "over 2.5", "HISS": "over 2.5"}, "emitted_light_eV": {"HSE06": 3.87, "DD-r²SCAN": 4.22, "HISS": 4.13}, "its_width_at_0_K_eV": {"HSE06": 0.58, "DD-r²SCAN": 0.57, "HISS": 0.58}, "doubts_on_the_cross_section": "In HSE06 the capture releases over three times its relaxation energy, where one vibration gives far too little, and other routes usually take over. An attractive centre often captures much faster through its hydrogen-like states.", "direct_multiphonon_cross_section_at_300_K_cm²": {"HSE06": "under 1e-24", "DD-r²SCAN": "under 1e-24", "HISS": "under 1e-24"}, "in_HSE06": {"coupling_eV_per_u½Å": 0.031, "coupling_taken_at": "In_Hf–Si_Hf(+1)", "Sommerfeld_factor_at_300_K": 10.0}}, "hole_capture": {"reaction": "In_Hf–Si_Hf(0) + h⁺ → In_Hf–Si_Hf(+1)", "centre": "neutral", "energy_released_eV": {"HSE06": 0.45, "DD-r²SCAN": 0.92, "HISS": 0.94}, "barrier_rests_on_an_extended_curve_in": "HSE06, DD-r²SCAN and HISS", "barrier_on_the_curves_eV": {"DD-r²SCAN": 0.02, "HISS": 0.04}, "Marcus's_barrier_eV": {"HSE06": 0.14, "DD-r²SCAN": 0.03, "HISS": 0.04}, "absorbed_light_that_frees_the_carrier_eV": {"HSE06": 1.85, "DD-r²SCAN": 2.36, "HISS": 2.45}, "doubts_on_the_cross_section": "A value over 1.4e-14 cm² passes what s-wave scattering allows at 300 K, so it only shows that the capture is very fast.", "direct_multiphonon_cross_section_at_300_K_cm²": {"HSE06": 1.1e-15, "DD-r²SCAN": 5.1e-14, "HISS": 2.2e-14}, "its_range_among_the_hybrids_in_decades": 1.7, "in_HSE06": {"coupling_eV_per_u½Å": 0.051, "coupling_taken_at": "In_Hf–Si_Hf(+1)", "Sommerfeld_factor_at_300_K": 1.0, "coefficient_at_300_K_cm³_per_s": 7e-09, "cross_section_cm²": {"150 K": 2.4e-16, "450 K": 2.2e-15}, "its_activation_energy_near_300_K_eV": 0.05}}, "agreement_between_methods": {"the_level_lies": {"in the gap's lower half": "HSE06, DD-r²SCAN and HISS"}, "the_lower_barrier_on_the_curves_is": {"the hole's": "HSE06, DD-r²SCAN and HISS"}, "the_electron's_capture_is": {"inverted": "HSE06, DD-r²SCAN and HISS"}, "the_hole's_capture_is": {"not inverted": "HSE06, DD-r²SCAN and HISS"}, "range_of_λ_among_the_hybrids_as_percent_of_its_mean": 12}, "atoms_in_HSE06": {"orbital_that_takes_the_carrier": "By Löwdin's projections at x = 0.5 and one k-point, which can make like atoms differ, it has 57% on O8 (mostly p), 14% on O13 (mostly p) and 6% on O7 (mostly p), and 6% on the half of the atoms that is furthest from the defect.", "bonds_and_near_distances_that_change_most_Å_from_+1_to_0": ["O8–O13 2.41 → 2.71", "Hf2–O8 2.174 → 2.025", "Hf1–O8 2.228 → 2.103", "Hf3–O13 2.246 → 2.126", "Hf2–O16 2.086 → 2.176", "O8–In1 2.170 → 2.085", "Hf1–O14 2.116 → 2.195"], "columns": "atom | place at x = 0, in Å from the defect's middle | move to x = 1, in Å | moments at x = 0 and 1, in μB | Bader charges likewise", "about_those_places": "The cell is periodic, and some of these atoms lie nearer to each other, or to the defect's middle, by their images in the next cell than by these places."}, "curves_in_HSE06": {"columns": "x | Q in u½Å | the cell's energy in eV above its own minimum, of In_Hf–Si_Hf(+1) | of In_Hf–Si_Hf(0). Brackets mark a point that the curve leaves out, as one charge's electrons are changing their state there or before it, and a dash one that wasn't obtained.", "points": ["-1.62 | -5.15 | 2.601 | –", "-1.20 | -3.80 | 1.402 | –", "-0.79 | -2.51 | 0.605 | (2.955)", "-0.40 | -1.27 | 0.152 | 2.168", "0.00 | 0.00 | 0.000 | 1.114", "0.25 | 0.79 | 0.056 | 0.628", "0.50 | 1.59 | 0.211 | 0.279", "0.75 | 2.38 | (0.413) | 0.070", "1.00 | 3.17 | (0.470) | 0.000", "1.35 | 4.30 | (0.601) | 0.139", "1.74 | 5.51 | (1.033) | 0.597", "2.13 | 6.76 | (1.800) | 1.396", "2.55 | 8.09 | (2.962) | 2.594"]}, "host_crystal": {"primitive_cell_Å": ["5.1136 0.0000 -0.0068", "0.0000 5.1816 0.0000", "-0.8647 0.0000 5.2237"], "supercell_matrix": [[-1, 2, -1], [1, 2, 1], [2, -1, -1]], "nearest_image_Å": 12.4, "means_over_directions_in_r²SCAN": {"optical_permittivity": 4.55, "static_permittivity": 17.6, "mean_longitudinal_optical_phonon_meV": 83}, "masses_of_one_band_and_valley_in_HSE06": {"electron": {"density_of_states": 1.6, "harmonic_mean": 1.3}, "hole": {"density_of_states": 3.1, "harmonic_mean": 2.7}}}, "notes_on_the_results": {"notes_with_values_in_HSE06_unless_they_name_another_method": ["The search for starts, in HSE06 or r²SCAN, met a state well under its own lowest In_Hf–Si_Hf(+1), at this charge or another, in which the host had rearranged further or another defect had formed. That state wasn't taken as a start.", "The search for starts, in HSE06 or r²SCAN, met a state well under its own lowest In_Hf–Si_Hf(0), at this charge or another, in which the host had rearranged further or another defect had formed. That state wasn't taken as a start.", "In HSE06 the carrier changes its orbital on the defect between the minima. The curves keep to one orbital, so barriers beyond that change are less sure.", "In r²SCAN a carrier spread over the cell on relaxing, so there are no values.", "With no defect, this host traps two holes in HSE06 as an O–O bond, and this level is little deeper than that, if at all. "]}, "run_times": ["HSE06 relaxation and search for lower electronic states in our DFT code, 3 runs (144 atoms): 39 to 55 s each on one H100.", "HSE06 in our DFT code: both charges' relaxations, the points of both curves, and the searches for lower electronic states (144 atoms): 295 s on one H100.", "HSE06 relaxation of the perfect supercell, and band edges in the primitive cell, in our DFT code (144 atoms): 19 s on one H200.", "HSE06 electron–phonon couplings with the band edges in our DFT code (144 atoms): 122 s on one H100.", "DD-r²SCAN in our DFT code: both charges' relaxations, the points of both curves, and the searches for lower electronic states (144 atoms): 449 s on one H100.", "DD-r²SCAN relaxation of the perfect supercell, and band edges in the primitive cell, in our DFT code (144 atoms): 17 s on one H200.", "HISS in our DFT code: both charges' relaxations, the points of both curves, and the searches for lower electronic states (144 atoms): 460 s on one H100.", "HISS relaxation of the perfect supercell, and band edges in the primitive cell, in our DFT code (144 atoms): 49 s on one H200.", "r²SCAN in our DFT code: both charges' relaxations, the points of both curves, and the searches for lower electronic states (144 atoms): 1,510 s on 32 vCPUs (Intel Xeon 6975P-C).", "r²SCAN relaxation of the perfect supercell, and band edges in the primitive cell, in our DFT code (144 atoms): 20 s on 32 vCPUs (AMD EPYC)."]}